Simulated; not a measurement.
{"guest": "Sb", "face": "NiSi(111)", "about": "Sb in place of Si, from the face inwards. That bears on whether it gathers at the face of a growing film of NiSi, or is buried in it. The face was cut from the crystal with a = 5.16, b = 3.36, c = 5.60 Å, with Ni and Si outermost.", "method": "Plane-wave PAW DFT in VASP 6.6.1, with its usual datasets at 450 eV. rev-vdW-DF2 made the structures, from the proposals of the learned potential PET-MAD. RPBE, BEEF-vdW and r²SCAN+rVV10 are single points on those, with all lengths scaled to each one's own lattice. The face is an ideal one, in a small cell with no other defect, and energies are electronic unless they say otherwise. The slab is Ni36Si40, 10.7 Å thick with its lowest 26 atoms held, in a cell of 0.77 nm² by 24.3 Å. Its k-mesh is 2×3 shifted for structures and 4×5 shifted for energies, which are extrapolated from a Gaussian smearing of 0.2 eV, and have a dipole correction. The slab's runs have no spin, and each state was tested for a magnet from one start in rev-vdW-DF2. As the clean slab relaxed, an atom moved by 0.33 Å from the ideal cut. Against rev-vdW-DF2's, lengths are +1.0% in RPBE, +0.5% in BEEF-vdW, -0.8% in r²SCAN+rVV10. The guest is counted from SbH3 less 3/2 H2, in the gas, and the atom that it replaces from solid Si, which needn't be in equilibrium with this compound.", "search": "One Si atom was replaced in each of 4 of its planes. At each site, PET-MAD relaxed 32 starts up to 1.5 Å off the site, and DFT the lowest one or two that stayed within 2.4 Å of it and left the other atoms on theirs. Any structure in which whole planes of the film had slid was set aside, even if lower, since these values are for the unfaulted film. The guest may be lower between the atoms, on top of the face, or where a neighbour has filled the site, none of which is sought here, and nor is any barrier.", "known_errors": ["Our check against measurements, mostly quoted ones, had only lone atoms in pure metals, with no halogen and only two on a lattice site. It added the interstitials' zero-point energies. For the deepest H's energy against the enthalpy of solution in the bulk, in 14 cases (H), rev-vdW-DF2 was off by a mean 0.11 eV (24% of their mean size), and by 21% in the changes between them, which met our mark. The first figure is 42% in RPBE, 52% in BEEF-vdW and 23% in r²SCAN+rVV10. For the face's state against the deepest, beside the enthalpy of segregation, in 15 cases (C, S, Si and H), rev-vdW-DF2 was off by a mean 0.29 eV (23% of their mean size), and by 56% in the changes between them, which missed our mark. The first figure is 25% in RPBE, 25% in BEEF-vdW and 30% in r²SCAN+rVV10. Those on a lattice site were off by 0.70 eV (50%) and 0.75 eV (79%), against measurements that we had marked beforehand as weak.", "In random samples, the differences between a case's states and tops moved by a mean 0.01 eV (1% of their mean size) and at most 0.10 eV, in 174 cases, with two more k-points each way in rev-vdW-DF2. Lone atoms' formation energies then moved by a mean 0.01 eV (1% of their mean size) and at most 0.14 eV, in 171 cases. The Bader charges' grid wasn't tested.", "Our DFT code, a second code with its own datasets, differed on the energies between states and tops by a mean 0.02 eV (1% of their mean size) and at most 0.14 eV, in 122 cases, and in r²SCAN+rVV10 by a mean 0.02 eV (1% of their mean size) and at most 0.15 eV, in 122 cases. It didn't repeat the formation energies.", "On lattice sites, a larger slab moved those differences in rev-vdW-DF2 by a mean 0.11 eV (13% of their mean size) and at most 0.53 eV, in 18 cases, and the formation energies by a mean 0.09 eV (5% of their mean size) and at most 0.59 eV, in 20 cases.", "Between the atoms, a larger slab moved those differences in rev-vdW-DF2 by a mean 0.08 eV (4% of their mean size) and at most 0.37 eV, in 9 cases, and the formation energies by a mean 0.05 eV (4% of their mean size) and at most 0.20 eV, in 9 cases.", "With three times the starts, on the same potential, 1 of 119 states and 1 of 15 tops were new or over 0.05 eV lower."], "sites": [{"site_under_the_outermost_atoms_Å": 0.0, "the_guest_lies": "in the site", "formation_energy_eV": {"rev-vdW-DF2": -2.09, "RPBE": -1.62, "BEEF-vdW": -2.02, "r²SCAN+rVV10": -2.08, "range": "0.47 eV, 24% of their mean size", "signs": "agree"}, "energy_over_that_at_4.9_Å_eV": {"rev-vdW-DF2": -2.07, "RPBE": -2.05, "BEEF-vdW": -2.09, "r²SCAN+rVV10": -2.24, "range": "0.19 eV, 9% of their mean size", "signs": "agree"}, "in_rev-vdW-DF2": {"move_off_the_site_Å": 0.57, "height_over_the_clean_face's_outermost_atoms_Å": 0.52, "nearest_neighbours_Å": {"Ni": [2.57, 2.62, 2.64, 2.67], "Si": [2.85]}, "bader_charge_e": 0.26, "largest_move_of_a_film_atom_Å": 0.07, "it_and_its_neighbours_Å": "Sb 0.00 0.00 0.52; Ni 0.81 -2.20 -0.54; Ni -2.49 0.06 -0.29; Ni 1.81 0.05 -1.41; Ni -0.54 1.41 -1.67; Si -1.55 -2.11 -0.61"}}, {"site_under_the_outermost_atoms_Å": 0.3, "the_guest_lies": "in the site", "formation_energy_eV": {"rev-vdW-DF2": -1.8, "RPBE": -1.34, "BEEF-vdW": -1.73, "r²SCAN+rVV10": -1.77, "range": "0.46 eV, 28% of their mean size", "signs": "agree"}, "energy_over_that_at_4.9_Å_eV": {"rev-vdW-DF2": -1.78, "RPBE": -1.78, "BEEF-vdW": -1.8, "r²SCAN+rVV10": -1.93, "range": "0.15 eV, 8% of their mean size", "signs": "agree"}, "in_rev-vdW-DF2": {"move_off_the_site_Å": 0.59, "height_over_the_clean_face's_outermost_atoms_Å": 0.29, "nearest_neighbours_Å": {"Ni": [2.5, 2.53, 2.71, 2.93], "Si": [2.74]}, "bader_charge_e": 0.2, "largest_move_of_a_film_atom_Å": 0.14, "it_and_its_neighbours_Å": "Sb 0.00 0.00 0.29; Ni 2.27 0.88 -0.28; Ni 0.11 2.41 -0.48; Ni -0.83 -1.65 -1.68; Si -2.57 -0.74 -0.31; Ni 0.15 0.65 -2.57"}}, {"site_under_the_outermost_atoms_Å": 2.5, "the_guest_lies": "in the site", "formation_energy_eV": {"rev-vdW-DF2": -0.12, "RPBE": 0.35, "BEEF-vdW": -0.01, "r²SCAN+rVV10": 0.06, "range": "0.47 eV, 348% of their mean size", "signs": "differ"}, "energy_over_that_at_4.9_Å_eV": {"rev-vdW-DF2": -0.1, "RPBE": -0.08, "BEEF-vdW": -0.08, "r²SCAN+rVV10": -0.1, "range": "0.02 eV, of values near zero", "signs": "agree"}, "in_rev-vdW-DF2": {"move_off_the_site_Å": 0.17, "height_over_the_clean_face's_outermost_atoms_Å": -2.31, "nearest_neighbours_Å": {"Ni": [2.43, 2.47, 2.48, 2.52, 2.52, 2.53], "Si": [2.83, 2.9]}, "bader_charge_e": 0.42, "largest_move_of_a_film_atom_Å": 0.37, "it_and_its_neighbours_Å": "Sb 0.00 0.00 -2.31; Ni -0.27 0.20 0.09; Ni 1.76 0.06 -4.04; Ni -2.46 0.08 -2.66; Ni 0.76 -2.31 -2.97; Ni 1.70 1.69 -1.53; Ni -0.67 1.48 -4.25; Si -1.58 -2.19 -3.16; Si 0.65 -2.11 -0.43"}}, {"site_under_the_outermost_atoms_Å": 4.9, "the_guest_lies": "in the site", "formation_energy_eV": {"rev-vdW-DF2": -0.02, "RPBE": 0.43, "BEEF-vdW": 0.07, "r²SCAN+rVV10": 0.16, "range": "0.45 eV, 265% of their mean size", "signs": "too near zero to tell"}, "in_rev-vdW-DF2": {"move_off_the_site_Å": 0.12, "height_over_the_clean_face's_outermost_atoms_Å": -4.82, "nearest_neighbours_Å": {"Ni": [2.45, 2.46, 2.46, 2.5, 2.5, 2.51], "Si": [2.81, 2.84]}, "bader_charge_e": 0.41, "largest_move_of_a_film_atom_Å": 0.27, "it_and_its_neighbours_Å": "Sb 0.00 0.00 -4.82; Ni 1.79 0.06 -6.49; Ni -0.07 0.23 -2.38; Ni -2.44 0.05 -5.16; Ni -0.62 1.46 -6.75; Ni 1.71 1.67 -4.07; Ni 0.80 -2.30 -5.46; Si 0.69 -2.05 -3.04; Si -1.58 -2.18 -5.72"}}], "run_times": ["rev-vdW-DF2 single points on a crystal at several volumes in VASP, 2 runs (2 to 8 atoms): 395 to 1,259 s each on 16 vCPUs (AMD EPYC).", "RPBE single points on a crystal at several volumes in VASP, 2 runs (2 to 8 atoms): 23 to 200 s each on 16 vCPUs (AMD EPYC).", "BEEF-vdW single points on a crystal at several volumes in VASP, 2 runs (2 to 8 atoms): 395 to 592 s each on 16 vCPUs (AMD EPYC).", "r²SCAN+rVV10 single points on a crystal at several volumes in VASP, 2 runs (2 to 8 atoms): 367 to 719 s each on 16 vCPUs (AMD EPYC).", "a search with the learned potential PET-MAD, 5 runs (76 atoms): 60 to 87 s each on 16 vCPUs (AMD EPYC).", "rev-vdW-DF2 relaxation of a slab in VASP, with the learned potential PET-MAD choosing the steps, 6 runs (76 atoms): 499 to 814 s each on 16 vCPUs (AMD EPYC, Intel Xeon).", "rev-vdW-DF2 single point on a slab in VASP, with Bader's charges by critic2, 5 runs (76 atoms): 749 to 1,028 s each on 16 vCPUs (AMD EPYC, Intel Xeon).", "RPBE, BEEF-vdW and r²SCAN+rVV10 single points on a slab in VASP, 5 runs (76 atoms): 3,671 to 5,889 s each on 16 vCPUs (AMD EPYC, Intel Xeon).", "rev-vdW-DF2 test for spin in VASP, 5 runs (76 atoms): 1,378 to 6,859 s each on 16 vCPUs (AMD EPYC, Intel Xeon).", "rev-vdW-DF2 relaxation of a molecule, and its single points in four functionals, in VASP, 2 runs (2 to 4 atoms): 132 to 213 s each on 16 vCPUs (AMD EPYC)."]}